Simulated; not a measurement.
{"formula": "Ba3OsO7", "space_group": "P4/mbm", "property": "relaxed structure and formation energy", "method": {"name": "r²SCAN", "program": "dft", "known_error": "On oxides and halides in our tests, it missed measured formation enthalpies by 0.07 eV per atom and volumes by 1% on average. Its competing phases and elements may have used any of our builds. Put on one zero, their energies agreed within 0.13 meV per atom in nine of ten, but about one magnetic run in fifty ended in another state."}, "notes": ["A learned potential took the relaxation's first steps, and DFT finished it. No distortion of lower symmetry was looked for, except any that an order of spins or orbitals brings, so the crystal may be unstable against one.", "The values with spin–orbit coupling rest on a further run, with no atom moved. All the others leave it out.", "The hull is built from a list of measured and predicted phases of these elements, in the same method. Most of those were relaxed by a learned potential and then loosely by DFT, which in a few left the potential's cell as it was.", "In our tests the cohesive energies of 22 transition metals missed by 0.4 eV per atom on average, and a compound carries its elements' errors in proportion.", "A label such as Ba1 counts that element's sites, in the structure's order.", "The formation energy is relative to bcc Ba, hcp Os and O₂ molecules.", "Our list of phases has no other structure of this formula, so none was compared."], "caution": "Some of these results are doubtful; see the notes after them.", "structure": {"cell": {"a": 7.83, "c": 5.696}, "sites": [["Ba", "2a", 0, 0, 0], ["Ba", "4h", 0.1849, 0.6849, 0.5], ["Os", "2d", 0, 0.5, 0], ["O", "2b", 0, 0, 0.5], ["O", "4g", 0.1669, 0.6669, 0], ["O", "8k", 0.3836, 0.8836, 0.2319]], "relaxed_in": "r²SCAN", "before_relaxation": {"source": "a calculated one from the Alexandria database", "space_group": "P4/mbm", "cell": {"a": 7.95, "c": 5.762}, "sites": [["Ba", "2a", 0, 0, 0], ["Ba", "4h", 0.1854, 0.6854, 0.5], ["Os", "2d", 0, 0.5, 0], ["O", "2b", 0, 0, 0.5], ["O", "4g", 0.1672, 0.6672, 0], ["O", "8k", 0.3837, 0.8837, 0.2328]]}}, "values": {"formation_energy_eV_per_atom": -2.228, "energy_above_hull_meV_per_atom": 33, "cohesive_energy_eV_per_atom": 5.33, "band_gap_eV": 0.44, "gap_is_direct": false, "least_direct_gap_eV": 0.55, "density_g_per_cm3": 6.79, "volume_Å3_per_atom": 15.87, "magnetic_order": "none", "formation_energy_with_spin_orbit_eV_per_atom": -2.228, "band_gap_with_spin_orbit_eV": 0.38, "least_direct_gap_with_spin_orbit_eV": 0.41, "dimensions_of_bonding": 3, "is_polar": false, "nearest_neighbours_Å": {"Os–O": 1.85, "Ba–O": 2.68}, "neighbours": {"Ba1": "6 O (2 at 2.85 and 4 at 2.92 Å) [BaO₆ octahedron; 8 more O at 3.41 Å]", "Ba2": "10 O (2 at 2.68 and 8 at 2.86 Å)", "Os": "6 O at 1.85 Å [OsO₆ octahedron]", "O1": "6 Ba (2 at 2.85 and 4 at 2.86 Å)", "O2": "1 Os at 1.85 Å and 4 Ba (2 at 2.86 and 2 at 2.92 Å)", "O3": "1 Os at 1.85 Å and 3 Ba (1 at 2.68 and 2 at 2.86 Å)"}, "shortest_distances_of_other_pairs_Å": {"Ba–Os": 3.51}, "lowest_mixture_of_other_formulas": [{"formula": "Ba11Os4O24", "space_group": "I4_1/a", "share_of_atoms": 0.591, "formation_energy_eV_per_atom": -2.364, "structure_is_from": "the Materials Project"}, {"formula": "Ba2OsO6", "space_group": "P-3m1", "share_of_atoms": 0.273, "formation_energy_eV_per_atom": -2.123, "structure_is_from": "our own calculations"}, {"formula": "BaO2", "space_group": "I4/mmm", "share_of_atoms": 0.136, "formation_energy_eV_per_atom": -2.087, "structure_is_from": "the Materials Project"}], "energy_above_that_mixture_meV_per_atom": 33}, "notes_on_the_results": {"notes": ["With a gap as narrow as this crystal's, r²SCAN can put the wrong valley lowest, as it does in Ge.", "Through its 6 O, Ba1 shares edges with 8 Ba, and corners with 6 Ba (Ba–O–Ba 143 to 180°) and 4 Os. Through its 10 O, Ba2 shares faces with 5 Ba and 2 Os, edges with 4 Ba, and corners with 4 Ba and 2 Os. Through its 6 O, Os shares faces with 4 Ba, and corners with 8 Ba.", "The relaxed crystal is itself among the listed phases, one from Alexandria.", "No moments survive from a start with parallel spins.", "The band gap is indirect, from Γ to Z. The least direct gap lies at Z.", "In r²SCAN, a gap as narrow as this crystal's is often half the real one, or less."]}, "run_times": {"relaxation_and_ground_state": ["The learned potential PET-MAD, first guess at the structure, which DFT may not use (22 atoms): 16 s on 4 vCPUs (Intel Xeon).", "r²SCAN single point, 4 runs (22 atoms): from 11 s (128 k-points) to 20 s (24 k-points, spin-polarised) on 4 vCPUs, summing to 65 s.", "r²SCAN relaxation (22 atoms, 54 k-points, 5 steps): 10 s on 16 vCPUs (Intel Xeon).", "r²SCAN single point with band energies, 2 runs (22 atoms, 72 k-points): 4 s (bands at 19 k-points) and 18 s (bands at 58 k-points) on 16 vCPUs.", "r²SCAN single point with band energies (22 atoms, 72 k-points, bands at 5 k-points): 25 s on 4 vCPUs (Intel Xeon).", "r²SCAN+SOC single point with band energies (22 atoms, 48 k-points, bands at 11 k-points): 24 s on 16 vCPUs (Intel Xeon).", "Together these used 22 vCPU-minutes."]}}